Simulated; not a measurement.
{"formula": "La2O(CN2)2", "space_group": "C2/c", "property": "relaxed structure and formation energy", "method": {"name": "r²SCAN", "program": "dft", "known_error": "On compounds other than oxides and halides in our tests, it missed measured formation enthalpies by 0.06 eV per atom and volumes by 1.6% on average. Its competing phases and elements may have used one too. Put on one zero, their energies agreed within 0.13 meV per atom in nine of ten, but about one magnetic run in fifty ended in another state."}, "notes": ["A learned potential took the relaxation's first steps, and DFT finished it. No distortion of lower symmetry was looked for, except any that an order of spins or orbitals brings, so the crystal may be unstable against one.", "The hull is built from a list of measured and predicted phases of these elements, in the same method. Most of those were relaxed by a learned potential and then loosely by DFT, which in a few left the potential's cell as it was.", "A label such as N1 counts that element's sites, in the structure's order.", "The formation energy is relative to double hcp La, graphite, O₂ molecules and N₂ molecules.", "Our list of phases has no other structure of this formula, so none was compared.", "The gap in r²SCAN is typically 20 to 30% too narrow, by our tests."], "values": {"formation_energy_eV_per_atom": -1.471, "energy_above_hull_meV_per_atom": 0, "cohesive_energy_eV_per_atom": 6.48, "band_gap_eV": 3.7, "gap_is_direct": false, "least_direct_gap_eV": 3.87, "density_g_per_cm3": 4.96, "volume_Å3_per_atom": 13.91, "magnetic_order": "none", "dimensions_of_bonding": 3, "is_polar": false, "nearest_neighbours_Å": {"C–N": 1.23, "La–O": 2.41}, "neighbours": {"La": "2 O at 2.41 and 2.45 Å and 6 N at 2.60 to 2.82 Å", "C": "2 N at 1.23 Å (177° apart)", "O": "4 La (2 at 2.41 and 2 at 2.45 Å)", "N1": "1 C at 1.23 Å and 3 La (1 at 2.60, 1 at 2.66 and 1 at 2.76 Å)", "N2": "1 C at 1.23 Å and 3 La (1 at 2.65, 1 at 2.76 and 1 at 2.82 Å)"}, "shortest_distances_of_other_pairs_Å": {"La–C": 3.11, "La–La": 3.77}, "lowest_mixture_of_other_formulas": [{"formula": "La2(CN2)3", "space_group": "C2/m", "share_of_atoms": 0.611, "formation_energy_eV_per_atom": -0.923, "structure_is_by_analogy": true}, {"formula": "La2O2(CN2)", "space_group": "P-3m1", "share_of_atoms": 0.389, "formation_energy_eV_per_atom": -2.328, "structure_is_by_analogy": true}], "energy_above_that_mixture_meV_per_atom": -2}, "measured": ["Measured at an unlisted temperature: a = 13.530 Å, b = 6.250 Å, c = 6.102 Å and β = 104.81° (Srinivasan et al., Zeitschrift für anorganische und allgemeine Chemie 631, 719, 2005; COD 1535113). The relaxed volume is 0.4% larger. In the measured cell, the relaxed fractional coordinates put every atom within 0.01 Å of its measured place.", "Measured: volume 13.86 Å³/atom (diffraction)."], "structure": {"cell": {"a": 13.54, "b": 6.262, "c": 6.108, "beta": 104.76}, "sites": [["La", "8f", 0.1006, 0.2146, 0.0754], ["C", "8f", 0.1526, 0.2736, 0.6116], ["O", "4e", 0, 0.9741, 0.25], ["N", "8f", 0.0922, 0.3823, 0.4705], ["N", "8f", 0.2084, 0.1582, 0.7523]], "relaxed_in": "r²SCAN", "before_relaxation": {"source": "a measured one from the Crystallography Open Database", "space_group": "C2/c", "cell": {"a": 13.53, "b": 6.25, "c": 6.102, "beta": 104.81}, "sites": [["La", "8f", 0.1007, 0.2144, 0.0754], ["C", "8f", 0.153, 0.2739, 0.6112], ["O", "4e", 0, 0.974, 0.25], ["N", "8f", 0.0923, 0.3826, 0.4698], ["N", "8f", 0.2085, 0.1577, 0.7527]]}}, "notes_on_the_results": {"notes": ["Through its 2 O and 6 N, La shares a face with 1 La, edges with 5 La, and corners with 5 La. That count leaves out C.", "The relaxed crystal is itself among the listed phases, one from the Materials Project, and the Materials Project or the COD lists a sample in its space group.", "No moments survive from a start with parallel spins.", "The band gap is indirect, from the zone-boundary point k = (0.5, 0.5, −0.5) to a point near k = (0.23, 0, −0.33). The least direct gap lies at a point near k = (0.5, 0, −0.45). Here k is in the reciprocal axes of the conventional cell."]}, "run_times": {"relaxation_and_ground_state": ["r²SCAN single point (18 atoms, 48 k-points, spin-polarised): 11 s on 4 vCPUs (AMD EPYC).", "r²SCAN single point (18 atoms, 144 k-points): 8 s on 16 vCPUs (AMD EPYC).", "r²SCAN relaxation (18 atoms, 48 k-points, 5 steps): 7 s on 16 vCPUs (AMD EPYC).", "r²SCAN single point with band energies, 2 runs (18 atoms, 48 k-points): 8 s (bands at 87 k-points) and 9 s (bands at 55 k-points) on 16 vCPUs (AMD EPYC).", "r²SCAN single point with band energies (18 atoms, 48 k-points, bands at 11 k-points): 7 s on 4 vCPUs (AMD EPYC).", "Together these used 9.7 vCPU-minutes."]}}